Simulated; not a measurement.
{"formula": "Ca2Ag2In", "space_group": "P4/mbm", "property": "relaxed structure and formation energy", "method": {"name": "r²SCAN", "program": "dft", "known_error": "On alloys and other crystals with few anions or none in our tests, it missed measured formation enthalpies by 0.05 eV per atom and volumes by 1.5% on average. Its competing phases and elements may have used any of our builds. Put on one zero, their energies agreed within 0.13 meV per atom in nine of ten, but about one magnetic run in fifty ended in another state."}, "notes": ["A learned potential took the relaxation's first steps, and DFT finished it. No distortion of lower symmetry was looked for, except any that an order of spins or orbitals brings, so the crystal may be unstable against one.", "The hull is built from a list of measured and predicted phases of these elements, in the same method. Most of those were relaxed by a learned potential and then loosely by DFT, which in a few left the potential's cell as it was.", "In our tests the cohesive energies of 22 transition metals missed by 0.4 eV per atom on average, and a compound carries its elements' errors in proportion.", "The states at the Fermi level are averaged over about 0.1 eV.", "The formation energy is relative to fcc Ca, fcc Ag and tetragonal In."], "structure": {"cell": {"a": 7.849, "c": 4.077}, "sites": [["Ca", "4g", 0.178, 0.678, 0], ["Ag", "4h", 0.3756, 0.8756, 0.5], ["In", "2b", 0, 0, 0.5]], "relaxed_in": "r²SCAN", "before_relaxation": {"source": "a calculated one from the Alexandria database", "space_group": "P4/mbm", "cell": {"a": 7.939, "c": 4.078}, "sites": [["Ca", "4g", 0.1762, 0.6762, 0], ["Ag", "4h", 0.3745, 0.8745, 0.5], ["In", "2b", 0, 0, 0.5]]}}, "values": {"formation_energy_eV_per_atom": -0.378, "energy_above_hull_meV_per_atom": 38, "cohesive_energy_eV_per_atom": 2.84, "band_gap_eV": 0.0, "states_at_fermi_level_per_eV_per_atom": 0.52, "unenhanced_sommerfeld_coefficient_mJ_per_K2_per_mol_of_atoms": 1.23, "density_g_per_cm3": 5.43, "volume_Å3_per_atom": 25.12, "magnetic_order": "none", "dimensions_of_bonding": 3, "is_polar": false, "nearest_neighbours_Å": {"Ag–Ag": 2.76, "Ca–Ag": 3.0, "Ag–In": 3.11}, "neighbours": {"Ca": "6 Ag (2 at 3.00 and 4 at 3.16 Å) and 4 In at 3.53 Å", "Ag": "1 Ag at 2.76 Å, 6 Ca (2 at 3.00 and 4 at 3.16 Å) and 2 In at 3.11 Å", "In": "4 Ag at 3.11 Å and 8 Ca at 3.53 Å [distorted cuboctahedron]"}, "shortest_distances_of_other_pairs_Å": {"Ca–Ca": 3.95}, "lowest_mixture_of_other_formulas": [{"formula": "Ca3Ag3In", "space_group": "Pnma", "share_of_atoms": 0.7, "formation_energy_eV_per_atom": -0.382, "structure_is_by_analogy": true}, {"formula": "CaAgIn", "space_group": "Pnma", "share_of_atoms": 0.3, "formation_energy_eV_per_atom": -0.455, "structure_is_by_analogy": true}], "energy_above_that_mixture_meV_per_atom": 26}, "notes_on_the_results": {"notes": ["The crystal lies 38 meV per atom above another structure of this formula, one built by analogy with a form of LiCa₂Ag₂, in space group C2/c. That structure has a formation energy of −0.416 eV per atom and 25.1 Å³ per atom, and is listed with 10 atoms in its primitive cell. On its own mesh of k-points, that structure's gap is zero in r²SCAN.", "The relaxed crystal is itself among the listed phases, one from Alexandria.", "No lower state came from starting with parallel spins."]}, "run_times": {"relaxation_and_ground_state": ["The learned potential PET-MAD, first guess at the structure, which DFT may not use (10 atoms): 18 s on 4 vCPUs (AMD EPYC).", "r²SCAN single point, 5 runs (10 atoms): from 10 s (160 k-points, light settings) to 23 s (350 k-points) on 4 vCPUs (AMD EPYC), summing to 85 s.", "r²SCAN relaxation, 2 runs (10 atoms): 11 s (350 k-points, 5 steps) and 13 s (160 k-points, 7 steps) on 16 vCPUs (AMD EPYC).", "r²SCAN single point with band energies (10 atoms, 180 k-points, bands at 109 k-points): 12 s on 16 vCPUs (AMD EPYC).", "Together these used 16 vCPU-minutes."]}}